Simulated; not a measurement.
{"formula": "Pu3Zn22", "space_group": "I4_1/amd", "property": "relaxed structure and formation energy", "method": {"name": "r²SCAN", "program": "dft", "known_error": "On compounds of Pa to Cm in our tests, with or without rVV10, it missed over 50 measured formation enthalpies by 0.07 to 0.08 eV per atom and 147 volumes by 2.2% on average. Its competing phases and elements may have used any of our builds. Put on one zero, their energies agreed within 0.13 meV per atom in nine of ten, but about one magnetic run in fifty ended in another state."}, "notes": ["The hull is built from a list of measured and predicted phases of these elements, in the same method. Most of those were relaxed by a learned potential and then loosely by DFT, which in a few left the potential's cell as it was.", "In our tests the cohesive energies of Th to Cm missed by up to 1 eV per atom.", "The density takes Pu's mass number as 244.", "The states at the Fermi level are averaged over about 0.1 eV.", "A label such as Pu1 counts that element's sites, in the structure's order.", "Our list of phases has no other structure of this formula, so none was compared.", "A partly filled 5f shell has several states in r²SCAN, and a calculation can end in one that is up to 0.1 eV per atom above the lowest, with another gap and another ranking of the magnetic orders. In our tests, r²SCAN's volumes for metals with moments on plutonium ran from 6% too small to 10% too large.", "The moments on plutonium are the spins alone, without the orbital moment, which opposes the spin and is usually as large or larger. The real moments on plutonium, and their order, may be quite different, and in many such metals they vanish. With five 5f electrons plutonium's real moment is about 1 μB at most, and with six it is zero, so a larger spin here doesn't mean a larger real moment.", "Plutonium has no stable isotope, so this crystal is radioactive.", "Spin–orbit coupling, which is left out, splits the 5f bands of plutonium, and DFT can miss strong correlation in them, so the real states at the Fermi level may be quite different.", "r²SCAN can give a metal moments that are too large, or that the real one lacks, and can choose the wrong order."], "values": {"formation_energy_eV_per_atom": -0.232, "energy_above_hull_meV_per_atom": 0, "cohesive_energy_eV_per_atom": 1.92, "band_gap_eV": 0.0, "states_at_fermi_level_per_eV_per_atom": 0.45, "unenhanced_sommerfeld_coefficient_mJ_per_K2_per_mol_of_atoms": 1.07, "density_g_per_cm3": 9.01, "volume_Å3_per_atom": 16.01, "magnetic_order": "antiferromagnetic", "kind_of_order_is_decided_in_this_method": true, "net_moment_μB_per_formula_unit": 0.0, "dimensions_of_bonding": 3, "is_polar": false, "nearest_neighbours_Å": {"Zn–Zn": 2.52, "Pu–Zn": 3.04}, "neighbours": {"Pu1": "20 Zn at 3.08 to 3.41 Å", "Pu2": "18 Zn at 3.04 to 3.59 Å", "Zn1": "10 Zn (4 at 2.57, 4 at 2.60 and 2 at 2.61 Å) and 2 Pu at 3.41 Å [icosahedron]", "Zn2 and Zn5": "9 Zn at 2.52 to 2.76 Å and 3 Pu at 3.20 to 3.59 Å", "Zn3 and Zn4": "10 Zn at 2.57 to 2.89 Å and 2 Pu at 3.04 to 3.16 Å"}, "lowest_mixture_of_other_formulas": [{"formula": "Pu2Zn17", "space_group": "R-3m", "share_of_atoms": 0.935, "formation_energy_eV_per_atom": -0.224, "structure_is_from": "the Materials Project"}, {"formula": "PuZn2", "space_group": "P6/mmm", "share_of_atoms": 0.065, "formation_energy_eV_per_atom": -0.318, "structure_is_by_analogy": true}], "energy_above_that_mixture_meV_per_atom": -2}, "measured": ["Measured at an unlisted temperature: a = 8.850 Å and c = 21.180 Å (Johnson et al., Acta Crystallographica B 24, 480, 1968; COD 2106094). The relaxed volume is 3.5% smaller. In the measured cell, the relaxed fractional coordinates put every atom within 0.20 Å of its measured place.", "Measured: density 8.71 g/cm³ (X-ray density, X-ray diffraction).", "Measured: volume 16.59 Å³/atom (diffraction)."], "structure": {"origin_choice": 2, "cell": {"a": 8.742, "c": 20.95}, "sites": [["Pu", "4a", 0, 0.75, 0.125], ["Pu", "8e", 0, 0.25, 0.2528], ["Zn", "8c", 0, 0, 0], ["Zn", "16h", 0, 0.0274, 0.3762], ["Zn", "16h", 0, 0.0973, 0.7381], ["Zn", "16h", 0, 0.1016, 0.1172], ["Zn", "32i", 0.2327, 0.008, 0.1889]], "relaxed_in": "r²SCAN", "before_relaxation": {"source": "a measured one from the Crystallography Open Database", "space_group": "I4_1/amd", "origin_choice": 2, "cell": {"a": 8.85, "c": 21.18}, "sites": [["Pu", "4a", 0, 0.75, 0.125], ["Pu", "8e", 0, 0.25, 0.2533], ["Zn", "8c", 0, 0, 0], ["Zn", "16h", 0, 0.0296, 0.3768], ["Zn", "16h", 0, 0.0974, 0.7375], ["Zn", "16h", 0, 0.1025, 0.1265], ["Zn", "32i", 0.2309, 0.0087, 0.1897]]}}, "notes_on_the_results": {"notes": ["DFT reaches this structure both by itself and after a learned potential has taken the relaxation's first steps. No distortion of lower symmetry was looked for, except any that an order of spins or orbitals brings, so the crystal may be unstable against one.", "The formation energy is relative to distorted δ-Pu (not its usual form, antiferromagnetic in r²SCAN, unlike the real metal) and hcp Zn.", "The PuZn₂ in the mixture lies 40 meV per atom below a measured form, which is in space group Fd-3m (COD 1523419).", "The relaxed crystal is itself among the listed phases, one from the Materials Project, and the Materials Project or the COD lists a sample in its space group.", "A further run with spin–orbit coupling didn't finish."]}, "run_times": {"relaxation_and_ground_state": ["The learned potential PET-OMat, first guess at the structure, which DFT may not use (50 atoms): 10 s on 4 vCPUs (AMD EPYC).", "r²SCAN single point, 23 runs (spin-polarised): from 1.9 min (50 atoms, 75 k-points, light settings) to 52 min (100 atoms, 32 k-points, light settings) on 16 vCPUs, summing to 4.0 h.", "r²SCAN single point (100 atoms, 64 k-points, spin-polarised): 14 min on 32 vCPUs (Intel Xeon).", "r²SCAN relaxation, 2 runs (50 atoms, spin-polarised, 6 steps): 5.0 min (75 k-points) and 9.6 min (3×3×3 k-mesh) on 16 vCPUs.", "r²SCAN relaxation (100 atoms, 64 k-points, spin-polarised, 4 steps): 41 min on 32 vCPUs (Intel Xeon).", "r²SCAN single point with band energies (100 atoms, 64 k-points, bands at 38 k-points, spin-polarised): 32 min on 32 vCPUs (Intel Xeon).", "r²SCAN single point with density of states (100 atoms, 18 k-points, 144-point k-mesh for the density of states, spin-polarised): 8.4 min on 16 vCPUs (AMD EPYC).", "r²SCAN+SOC single point with density of states, unfinished (100 atoms, 18 k-points, 144-point k-mesh for the density of states): 5.0 h on 32 vCPUs (Intel Xeon).", "Together these used 276 vCPU-hours."]}}